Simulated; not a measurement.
{"formula": "Li3PuCl7", "space_group": "Cm", "property": "relaxed structure and formation energy", "method": {"name": "r²SCAN+rVV10", "program": "dft", "known_error": "On compounds of Pa to Cm in our tests, with or without rVV10, it missed over 50 measured formation enthalpies by 0.07 to 0.08 eV per atom and 147 volumes by 2.2% on average."}, "notes": ["A learned potential took the relaxation's first steps, and DFT finished it. No distortion of lower symmetry was looked for, except any that an order of spins or orbitals brings, so the crystal may be unstable against one.", "The values with spin–orbit coupling rest on a further run, with no atom moved and the spins started along c. All the others leave it out. With Pa to Cm we haven't tested the coupling's effect on the formation energy against measurement, and it can differ much between functionals and between programs.", "The hull is built from a list of measured and predicted phases of these elements, in the same method. Most of those were relaxed by a learned potential and then loosely by DFT, which in a few left the potential's cell as it was.", "In our tests the cohesive energies of Th to Cm missed by up to 1 eV per atom.", "The density takes Pu's mass number as 244.", "A label such as Li1 counts that element's sites, in the structure's order.", "The formation energy is relative to bcc Li, distorted δ-Pu (not its usual form, antiferromagnetic in r²SCAN+rVV10, unlike the real metal) and Cl₂ molecules.", "Our list of phases has no other structure of this formula, so none was compared.", "A partly filled 5f shell has several states in r²SCAN, and a calculation can end in one that is up to 0.1 eV per atom above the lowest, with another gap and another ranking of the magnetic orders.", "The moments on plutonium are the spins alone, without the orbital moment, which opposes the spin and is usually as large or larger. The real moments on plutonium, and their order, may be quite different, or they may vanish.", "Plutonium has no stable isotope, so this crystal is radioactive.", "r²SCAN+rVV10 can choose the wrong magnetic order, or give one to a crystal that really has none."], "caution": "Some of these results are doubtful; see the notes after them.", "structure": {"cell": {"a": 12.051, "b": 7.702, "c": 8.752, "beta": 139.44}, "sites": [["Li", "2a", 0, 0, 0], ["Li", "4b", 0.0373, 0.2747, 0.6574], ["Pu", "2a", 0.5896, 0, 0.191], ["Cl", "2a", 0.4814, 0, 0.7853], ["Cl", "2a", 0.5868, 0, 0.4883], ["Cl", "2a", 0.9492, 0, 0.6721], ["Cl", "4b", 0.2428, 0.219, 0.2522], ["Cl", "4b", 0.355, 0.2461, 0.9802]], "relaxed_in": "r²SCAN+rVV10", "before_relaxation": {"source": "a calculated one from the Alexandria database", "space_group": "Cm", "cell": {"a": 12.818, "b": 7.457, "c": 8.529, "beta": 130.08}, "sites": [["Li", "2a", 0, 0, 0], ["Li", "4b", 0.0645, 0.2679, 0.6898], ["Pu", "2a", 0.496, 0, 0.1012], ["Cl", "2a", 0.4698, 0, 0.7686], ["Cl", "2a", 0.5256, 0, 0.4386], ["Cl", "2a", 0.9859, 0, 0.7095], ["Cl", "4b", 0.1685, 0.244, 0.2399], ["Cl", "4b", 0.3167, 0.2612, 0.9359]]}}, "values": {"formation_energy_eV_per_atom": -2.078, "energy_above_hull_meV_per_atom": 59, "cohesive_energy_eV_per_atom": 3.69, "band_gap_eV": 1.01, "gap_is_direct": false, "least_direct_gap_eV": 1.07, "density_g_per_cm3": 3.23, "volume_Å3_per_atom": 24.01, "magnetic_order": "ferromagnetic", "kind_of_order_is_decided_in_this_method": false, "net_moment_μB_per_formula_unit": 4.0, "formation_energy_with_spin_orbit_eV_per_atom": -2.087, "band_gap_with_spin_orbit_eV": 1.0, "dimensions_of_bonding": 3, "is_polar": true, "nearest_neighbours_Å": {"Li–Cl": 2.41, "Pu–Cl": 2.62}, "neighbours": {"Li1": "5 Cl (1 at 2.44 and 4 at 2.54 Å) [LiCl₅ square pyramid]", "Li2": "5 Cl at 2.41 to 2.63 Å [LiCl₅ square pyramid]", "Pu": "7 Cl at 2.62 to 2.96 Å", "Cl1 and Cl2": "2 Li at 2.42 to 2.63 Å and 1 Pu at 2.63 to 2.70 Å", "Cl3": "3 Li (2 at 2.41 and 1 at 2.44 Å) and 1 Pu at 2.96 Å", "Cl4 and Cl5": "2 Li at 2.46 to 2.54 Å and 1 Pu at 2.62 to 2.66 Å"}, "shortest_distances_of_other_pairs_Å": {"Li–Li": 3.47}, "lowest_mixture_of_other_formulas": [{"formula": "LiCl", "space_group": "Fm-3m", "share_of_atoms": 0.545, "formation_energy_eV_per_atom": -2.126, "structure_is_from": "the Materials Project"}, {"formula": "PuCl4", "space_group": "C2/c", "share_of_atoms": 0.455, "formation_energy_eV_per_atom": -2.151, "structure_is_by_analogy": true}], "energy_above_that_mixture_meV_per_atom": 59}, "notes_on_the_results": {"notes": ["A run with spin–orbit coupling can settle in several states, so it was started both afresh and from the saved density of a run without the coupling. The start from the density gives the values with the coupling, since it ended 24 meV per Pu atom below the fresh start, which had a gap of 0.99 eV. These starts can't rule out a still lower state. Each run that read the density was on the DFT code, and its time includes a repeat of the run that saved it.", "The lowest orders that were compared lie within 1 meV per magnetic atom of each other, so in this method the crystal would order only below about 10 K, if at all, unless other pairs of spins couple more strongly.", "The crystal's relaxation moved far from the starting structure.", "Through its 5 Cl, Li1 shares edges with 2 Pu, and corners with 6 Li (Li–Cl–Li 110 to 135°) and 1 Pu. Through its 5 Cl, Li2 shares edges with 1 Li and 1 Pu, and corners with 4 Li (Li–Cl–Li 110 to 135°) and 3 Pu. Through its 7 Cl, Pu shares edges with 4 Li, and corners with 7 Li.", "The magnetic order is undecided, since the lowest states are too close to rank with confidence.", "The gap depends on the order: in r²SCAN+rVV10 and on the same k-points, another state, with opposed spins and no net moment, has a gap that is 0.08 eV wider.", "The band gap is indirect, from Γ to the zone-boundary point k = (1, 0, −0.5). Both edges of the gap belong to the majority spin. The least direct gap within one spin lies at Γ. r²SCAN puts the filled 5f levels of plutonium too high and the empty ones too low, so the real gap may be much wider than r²SCAN's, as it was by 1.5 to 2 eV in our tests of three dioxides. Here k is in the reciprocal axes of the conventional cell."]}, "run_times": {"relaxation_and_ground_state": ["The learned potential PET-OMat, first guess at the structure, which DFT may not use (11 atoms): 9 s on 4 vCPUs (Intel Xeon).", "r²SCAN+rVV10 single point, 5 runs (11 atoms, spin-polarised): from 56 s (36 k-points, light settings) to 2.6 min (3×3×3 k-mesh) on 4 vCPUs (Intel Xeon), summing to 6.5 min.", "r²SCAN+rVV10 single point, 13 runs (spin-polarised): from 21 s (22 atoms, 18 k-points, light settings) to 3.9 min (22 atoms, 75 k-points) on 16 vCPUs (Intel Xeon), summing to 15 min.", "r²SCAN+rVV10 relaxation, 2 runs (11 atoms, spin-polarised): 63 s (36 k-points, 2 steps) and 9.3 min (3×3×3 k-mesh, 23 steps) on 16 vCPUs (Intel Xeon).", "r²SCAN+rVV10 single point with band energies, 2 runs (11 atoms, 150 k-points, spin-polarised): 91 s (bands at 68 k-points) and 99 s (bands at 10 k-points) on 16 vCPUs (Intel Xeon).", "r²SCAN+rVV10 single point with band energies (11 atoms, 24 k-points, bands at 14 k-points, spin-polarised): 1.7 min on 4 vCPUs (Intel Xeon).", "r²SCAN+rVV10+SOC single point with band energies (11 atoms, 24 k-points, bands at 14 k-points): 2.2 min on 16 vCPUs (Intel Xeon).", "r²SCAN+rVV10+SOC single point with band energies (11 atoms, 24 k-points, bands at 14 k-points): 4.1 min on 4 vCPUs (Intel Xeon).", "Together these used 9.0 vCPU-hours."]}}